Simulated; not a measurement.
{"formula": "SrCaMgBi2", "space_group": "Cmc2_1", "property": "Bader charges", "method": {"name": "r²SCAN+rVV10, with Bader's analysis of the density", "program": "our DFT code", "known_error": "In our tests on over 100 crystals, our DFT code's and VASP's mean charges of an element differed by 0.01 e in the median, and by about 0.3 e at most, in perchlorates, where our DFT code's match a calculation with all the electrons."}, "notes": ["A Bader charge is not an oxidation state: in a salt it's usually smaller, and in an alloy it also counts how the atoms share the space.", "Our own script averages the atoms' charges, and gives any maximum of the density on a bond between two like atoms of a non-metal or metalloid to those atoms.", "The values leave out spin–orbit coupling.", "The remaining notes are on the crystal's structure and ground state.", "The ground state's two gaps alone don't show whether spin–orbit coupling has inverted the bands.", "Without spin–orbit coupling, the gap in r²SCAN+rVV10 of a compound of Pb, Bi or Po can be far wider than the real one, as it is in PbTe and Bi₂Te₃.", "With spin–orbit coupling a gap in r²SCAN+rVV10 is usually too narrow, unless the bands are inverted, so it needn't be nearer the real one than the gap without."], "values": {"mean_charges_e": {"Sr": 1.42, "Ca": 1.36, "Mg": 1.48, "Bi": -2.13}, "mean_basin_volumes_Å3": {"Sr": 22.6, "Ca": 15.5, "Mg": 8.4, "Bi": 58.2}}, "structure": {"cell": {"a": 4.798, "b": 18.331, "c": 7.412}, "sites": [["Sr", "4a", 0, 0.1978, 0], ["Ca", "4a", 0, 0.02, 0.2968], ["Mg", "4a", 0, 0.4035, 0.1245], ["Bi", "4a", 0, 0.1715, 0.5179], ["Bi", "4a", 0, 0.4371, 0.517]], "relaxed_in": "r²SCAN+rVV10", "starting_structure": "a guess, made by putting other elements into another crystal's structure, and relaxing or resizing it with learned potentials"}, "ground_state": {"method": "r²SCAN+rVV10", "program": "our DFT code", "energy_above_hull_meV_per_atom": 0, "magnetic_order": "none"}, "run_times": {"this_property": ["Our DFT code, r²SCAN+rVV10 single point with Bader charges (10 atoms, 144 k-points): 41 s on 4 vCPUs (AMD EPYC)."]}}